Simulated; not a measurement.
{"formula": "CuCrV4O12", "space_group": "C2", "property": "piezoelectric response", "method": {"name": "r²SCAN+U (U = 1 eV on Cr and 1 eV on V), from the Berry phases and stresses of strained cells, the Born charges and the vibrations at Γ, at 0 K, with those charges from Berry phases, and with the electronic permittivity in HSE06, in its magnetic order", "program": "dft", "known_error": "In our tests of r²SCAN on three crystals like wurtzite, d₃₃ was 2 to 20% from the measured one, and a soft crystal's coefficients, or those whose electrons' and atoms' parts largely cancel, can be much further off; none of those tests was on a magnet."}, "notes": ["Perturbation theory here doesn't take r²SCAN with spin, so the electronic permittivity, on which k² and g rest in part, is HSE06's. In our tests HSE06's electronic permittivity was 5% below the measured one in MnO, and 7 to 25% below PBEsol+U's in four oxides.", "The coefficients are the independent ones of one domain, in Voigt's notation, with x along a and y in the plane of a and b. e is for a held strain, and d for a free crystal. Both change sign in the inverted crystal.", "The remaining notes are on the crystal's structure and ground state.", "r²SCAN binds monovalent Cu in oxides too weakly against divalent Cu and the metal, by about 0.1 eV for each Cu atom in our test against measurement. So it makes Cu₂O unstable against CuO and Cu, though the real one is stable.", "In our tests on oxides, the gap in r²SCAN with a U missed measured ones by 0.5 eV on average, and was about as often too wide as too narrow.", "r²SCAN+U can choose the wrong magnetic order, or give one to a crystal that really has none."], "caution": "The crystal's structure or ground state is in some doubt; see the notes after the results.", "structure": {"cell": {"a": 9.846, "b": 8.798, "c": 5.788, "beta": 110.06}, "sites": [["Cu", "2a", 0, 0.0016, 0], ["Cr", "2b", 0, 0.1724, 0.5], ["V", "4c", 0.1987, 0.5019, 0.4851], ["V", "4c", 0.208, 0.6852, 0.0015], ["O", "4c", 0.1083, 0.1688, 0.8624], ["O", "4c", 0.1198, 0.0089, 0.4262], ["O", "4c", 0.1302, 0.5874, 0.195], ["O", "4c", 0.1377, 0.323, 0.4676], ["O", "4c", 0.1474, 0.6077, 0.6985], ["O", "4c", 0.1561, 0.8627, 0.9869]], "relaxed_in": "r²SCAN+U (U = 1 eV on Cr and 1 eV on V)", "starting_structure": "a calculated one from the Alexandria database"}, "values": {"largest_longitudinal_e_C_per_m2": 0.2, "largest_longitudinal_d_pC_per_N": 3.5, "largest_shear_d_pC_per_N": 6.7, "size_of_hydrostatic_d_pC_per_N": 0.3, "largest_longitudinal_g_mV_m_per_N": 39.1, "largest_thickness_coupling_k2_percent": 0.4, "largest_shear_thickness_coupling_k2_percent": 1.2, "largest_clamped_film_e31f_C_per_m2": 0.27, "largest_harvesting_figure_GPa": 0.95, "e_C_per_m2": {"e14": -0.06, "e16": -0.01, "e21": -0.18, "e22": 0.14, "e23": 0.04, "e25": -0.05, "e34": 0.19, "e36": -0.02}, "d_pC_per_N": {"d14": -2.1, "d16": -0.3, "d21": -2.7, "d22": 2.6, "d23": 0.4, "d25": -1.2, "d34": 6.5, "d36": 0.2}, "elastic_constants_GPa": {"C11": 130, "C12": 57.7, "C13": 53.2, "C22": 103, "C23": 50.4, "C33": 116, "C44": 28.9, "C55": 34.7, "C66": 46.0, "C15": -1.2, "C25": -5.5, "C35": -2.5, "C46": -3.7}}, "ground_state": {"method": "r²SCAN+U", "program": "dft", "energy_above_hull_meV_per_atom": 26, "magnetic_order": "ferromagnetic", "kind_of_order_is_decided_in_this_method": false}, "notes_on_the_results": {"notes": ["The longitudinal e is largest in size along (x, y, z) = (−0.14, 0.70, 0.70), at +0.20 C/m². Of that, +0.02 comes from the electrons with the atoms held, and +0.18 from the atoms' shifts, to which the vibration at 670 cm⁻¹ (77% O and 23% V, by kinetic energy) gives +0.29.", "A plate's most nearly longitudinal thickness vibration has a coupling k² of up to 0.4%, with the plate's normal along (x, y, z) = (−0.07, 0.77, 0.63). Along it, the static permittivity with the cell held is 9.9, and the stiffness against stretching is 109 GPa. A shear thickness vibration's k² is up to 1.2%, with the normal along (x, y, z) = (−0.12, 0.00, 0.99). Its motion is along (x, y, z) = (0.00, 1.00, 0.00), with an e of 0.19 C/m² in size and a stiffness at zero field of 30.0 GPa. The static permittivity along that normal is 12.0.", "In a film that its substrate holds in the plane, the transverse coefficient e₃₁,f, which is the charge on its faces for a stretch in the plane, is up to 0.27 C/m² in size, with the film's normal along b. With that normal, e₃₁,f is −0.27 C/m² for a stretch along (x, y, z) = (0.98, 0.00, 0.19), against −0.02 for one across that. Of the −0.27, −0.18 comes from the electrons with the atoms held, and −0.09 from the atoms' shifts, to which the vibration at 874 cm⁻¹ (86% O and 13% V, by kinetic energy) gives −0.25. The harvesting figure e₃₁,f²/ε is up to 0.95 GPa, with the normal along b, where the film's relative permittivity is 8.5.", "In size, the largest longitudinal d is 3.5 pC/N, along (x, y, z) = (−0.11, 0.73, 0.68). The largest voltage coefficient g of a plate with electrodes on its faces, which is d over the free crystal's permittivity, both along its normal, is 39.1 mV m/N, along (x, y, z) = (−0.10, 0.82, 0.56). The largest shear coefficient of any cut is 6.7 pC/N in size, with the field along (x, y, z) = (−0.14, 0.00, 0.99), and the shear in a plane that contains the field. The hydrostatic coefficient, which is the polarisation that an equal pressure on all sides gives, is 0.3 pC/N in size. For a field along the polar axis, in whichever sense gives the larger result, the least of the three principal strain coefficients is −2.6 pC/N.", "For comparison, the crystal was relaxed again and calculated wholly in PBEsol, with a U of 2.8 eV on Cr and 2.4 eV on V. Its volume there is 0.2% smaller. Its gap on the k-mesh is then 0.63 eV. That gives a largest longitudinal e of 0.24 C/m² and d of 4.4 pC/N. That relaxation, and any run in PBEsol with phonons or Berry phases, count in this record's times, but not in its values.", "The remaining notes are on the crystal's structure and ground state.", "The magnetic order is undecided, since the lowest states are too close to rank with confidence.", "The gap depends on the order: in r²SCAN+U and on the same k-points, another state, with opposed spins and no net moment, has a gap that is 0.11 eV wider."]}, "run_times": {"this_property": ["r²SCAN+U finite-difference Γ-point phonons with their ground state (18 atoms, 168 k-points, spin-polarised): 52 min on 16 vCPUs (Intel Xeon).", "r²SCAN+U single point with Berry-phase polarisation, 64 runs (18 atoms, spin-polarised): from 29 s (252 k-points) to 3.2 min (392 k-points) on 16 vCPUs, summing to 85 min.", "HSE06 single point (18 atoms, 36 k-points, spin-polarised): 76 s on 16 vCPUs (Intel Xeon).", "HSE06 DFPT permittivity and Born charges with their ground state (18 atoms, 36 k-points, further k-points of its own for the field's response, spin-polarised): 7.5 min on 32 vCPUs (Intel Xeon).", "PBEsol+U single point (18 atoms, 36 k-points, spin-polarised): 31 s on 4 vCPUs (Intel Xeon).", "PBEsol+U single point, 2 runs (18 atoms, spin-polarised): 31 s (240 k-points) and 43 s (168 k-points) on 16 vCPUs (Intel Xeon).", "PBEsol+U relaxation (18 atoms, 75 k-points, spin-polarised, 5 steps): 10 s on 16 vCPUs (AMD EPYC).", "PBEsol+U single point with band energies, 2 runs (18 atoms, 168 k-points, spin-polarised): 25 s (bands at 56 k-points) and 41 s (bands at 176 k-points) on 16 vCPUs (Intel Xeon).", "PBEsol+U DFPT Γ-point phonons, permittivity and Born charges with their ground state (18 atoms, 168 k-points, further k-points of its own for the field's response, spin-polarised): 2.5 min on 16 vCPUs (AMD EPYC).", "PBEsol+U single point with Berry-phase polarisation, 9 runs (18 atoms, 392 k-points, spin-polarised): 37 s to 2.3 min each on 16 vCPUs, summing to 11 min.", "Together these used 45 vCPU-hours."]}}